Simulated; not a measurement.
{"formula": "Mg4GeSi", "space_group": "R-3m", "property": "relaxed structure and formation energy", "method": {"name": "r²SCAN", "program": "dft", "known_error": "On alloys and other crystals with few anions or none in our tests, it missed measured formation enthalpies by 0.05 eV per atom and volumes by 1.5% on average. Its competing phases and elements may have used one too. Put on one zero, their energies agreed within 0.13 meV per atom in nine of ten, but about one magnetic run in fifty ended in another state."}, "notes": ["A learned potential took the relaxation's first steps, and DFT finished it. No distortion of lower symmetry was looked for, except any that an order of spins or orbitals brings, so the crystal may be unstable against one.", "The hull is built from a list of measured and predicted phases of these elements, in the same method. Most of those were relaxed by a learned potential and then loosely by DFT, which in a few left the potential's cell as it was.", "A label such as Mg1 counts that element's sites, in the structure's order.", "The formation energy is relative to hcp Mg, diamond Ge and diamond Si.", "The relaxed crystal is itself among the listed phases, one from the Materials Project."], "caution": "Some of these results are doubtful; see the notes after them.", "values": {"formation_energy_eV_per_atom": -0.278, "energy_above_hull_meV_per_atom": 0, "cohesive_energy_eV_per_atom": 2.84, "band_gap_eV": 0.43, "gap_is_direct": false, "least_direct_gap_eV": 1.18, "density_g_per_cm3": 2.57, "volume_Å3_per_atom": 21.36, "magnetic_order": "none", "dimensions_of_bonding": 3, "is_polar": false, "nearest_neighbours_Å": {"Mg–Si": 2.74, "Mg–Ge": 2.75}, "neighbours": {"Mg1": "3 Si at 2.75 Å, 1 Ge at 2.76 Å and 6 Mg (3 at 3.17 and 3 at 3.18 Å)", "Mg2": "1 Si at 2.74 Å, 3 Ge at 2.75 Å and 6 Mg at 3.18 Å", "Ge": "8 Mg (6 at 2.75 and 2 at 2.76 Å) [cube]", "Si": "8 Mg (2 at 2.74 and 6 at 2.75 Å) [cube]"}, "lowest_mixture_of_other_formulas": [{"formula": "Mg6Ge2Si", "space_group": "Immm", "share_of_atoms": 0.75, "formation_energy_eV_per_atom": -0.303, "structure_is_from": "the Materials Project"}, {"formula": "Mg2Si", "space_group": "Fm-3m", "share_of_atoms": 0.25, "formation_energy_eV_per_atom": -0.204, "structure_is_from": "the Materials Project"}], "energy_above_that_mixture_meV_per_atom": 0}, "structure": {"cell": {"a": 4.492, "c": 21.999}, "sites": [["Mg", "6c", 0, 0, 0.1253], ["Mg", "6c", 0, 0, 0.3752], ["Ge", "3a", 0, 0, 0], ["Si", "3b", 0, 0, 0.5]], "relaxed_in": "r²SCAN", "before_relaxation": {"source": "a calculated one from the Materials Project", "space_group": "R-3m", "cell": {"a": 4.489, "c": 21.978}, "sites": [["Mg", "6c", 0, 0, 0.1251], ["Mg", "6c", 0, 0, 0.3753], ["Ge", "3a", 0, 0, 0], ["Si", "3b", 0, 0, 0.5]]}}, "notes_on_the_results": {"notes": ["With a gap as narrow as this crystal's, r²SCAN can put the wrong valley lowest, as it does in Ge.", "Another structure of this formula, one from the Materials Project in space group P4/mmm, is level with the crystal, and has nearly the same volume.", "No moments survive from a start with parallel spins.", "The band gap is indirect, from Γ to the zone-boundary point k = (0, 0.5, 1). The least direct gap lies at the zone-boundary point k = (0, 0.5, 1). Here k is in the reciprocal axes of the conventional cell.", "In r²SCAN, a gap as narrow as this crystal's is often half the real one, or less."]}, "run_times": {"relaxation_and_ground_state": ["The learned potential PET-MAD, first guess at the structure, which DFT may not use (6 atoms): 10 s on 4 vCPUs (Intel Xeon).", "r²SCAN single point, 2 runs (6 atoms): 6 s (338 k-points) and 7 s (108 k-points, spin-polarised) on 4 vCPUs (Intel Xeon 6975P-C).", "r²SCAN relaxation (6 atoms, 196 k-points, 4 steps): 13 s on 4 vCPUs (AMD EPYC 7R43).", "r²SCAN single point with band energies, 3 runs (6 atoms, 196 k-points): from 4 s (bands at 19 k-points) to 5 s (bands at 27 k-points) on 4 vCPUs, summing to 14 s.", "Together these used 3.3 vCPU-minutes."]}}